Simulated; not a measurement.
{"formula": "Li2V3SbO8", "space_group": "R-3m", "property": "relaxed structure and formation energy", "method": {"name": "r²SCAN+U (U = 1 eV on V)", "program": "dft", "known_error": "On oxides and halides with a U in our tests, it missed measured formation enthalpies by 0.03 eV per atom and volumes by 1% on average. Its competing phases and elements may have used any of our builds. Put on one zero, their energies agreed within 0.13 meV per atom in nine of ten, but about one magnetic run in fifty ended in another state."}, "notes": ["A learned potential took the relaxation's first steps, and DFT finished it. No distortion of lower symmetry was looked for, except any that an order of spins or orbitals brings, so the crystal may be unstable against one.", "The values with spin–orbit coupling rest on a further run, with no atom moved and the spins started along c. All the others leave it out.", "The hull is built from a list of measured and predicted phases of these elements, in the same method. Most of those were relaxed by a learned potential and then loosely by DFT, which in a few left the potential's cell as it was.", "The energies of the metals with a U, and of O₂, F₂ and Cl₂, each have a shift that is fitted to measured formation enthalpies.", "A label such as O1 counts that element's sites, in the structure's order.", "The formation energy is relative to bcc Li, V's fitted energy, rhombohedral Sb and O₂'s fitted energy.", "The relaxed crystal is itself among the listed phases, one from the Materials Project.", "Its gap is called direct or indirect in the zone of the magnetic cell, which is twice as large as the crystal's primitive cell and folds its bands.", "In our tests on oxides, the gap in r²SCAN with a U missed measured ones by 0.5 eV on average, and was about as often too wide as too narrow.", "r²SCAN+U can choose the wrong magnetic order, or give one to a crystal that really has none."], "caution": "Some of these results are doubtful; see the notes after them.", "values": {"formation_energy_eV_per_atom": -2.32, "energy_above_hull_meV_per_atom": 10, "band_gap_eV": 1.41, "gap_is_direct": false, "least_direct_gap_eV": 1.44, "density_g_per_cm3": 4.55, "volume_Å3_per_atom": 10.86, "magnetic_order": "antiferromagnetic", "kind_of_order_is_decided_in_this_method": true, "net_moment_μB_per_formula_unit": 0.0, "formation_energy_with_spin_orbit_eV_per_atom": -2.317, "band_gap_with_spin_orbit_eV": 1.41, "dimensions_of_bonding": 3, "is_polar": false, "nearest_neighbours_Å": {"V–O": 1.99, "Li–O": 2.0, "Sb–O": 2.0}, "neighbours": {"Li": "4 O (3 at 2.00 and 1 at 2.03 Å) [LiO₄ tetrahedron]", "V": "6 O (2 at 1.99 and 4 at 2.05 Å) [VO₆ octahedron, angles 82 to 98°]", "Sb": "6 O at 2.00 Å [SbO₆ octahedron, angles 84 to 96°]", "O1": "3 V at 1.99 Å and 1 Li at 2.03 Å", "O2": "1 Li at 2.00 Å, 1 Sb at 2.00 Å and 2 V at 2.05 Å"}, "shortest_distances_of_other_pairs_Å": {"V–V": 2.96, "V–Sb": 3.03, "Li–Sb": 3.46, "Li–V": 3.49, "Li–Li": 3.59}, "lowest_mixture_of_other_formulas": [{"formula": "Li3VO4", "space_group": "Pmn2_1", "share_of_atoms": 0.381, "formation_energy_eV_per_atom": -2.5, "structure_is_from": "the Materials Project"}, {"formula": "V3O5", "space_group": "P-1", "share_of_atoms": 0.327, "formation_energy_eV_per_atom": -2.519, "structure_is_from": "the Materials Project"}, {"formula": "VSbO4", "space_group": "I4_1md", "share_of_atoms": 0.265, "formation_energy_eV_per_atom": -2.094, "structure_is_from": "the Materials Project"}, {"formula": "Sb", "share_of_atoms": 0.027}], "energy_above_that_mixture_meV_per_atom": 10}, "structure": {"cell": {"a": 5.918, "c": 15.035}, "sites": [["Li", "6c", 0, 0, 0.3694], ["V", "9d", 0.5, 0, 0.5], ["Sb", "3a", 0, 0, 0], ["O", "6c", 0, 0, 0.2342], ["O", "18h", 0.1514, 0.8486, 0.0842]], "relaxed_in": "r²SCAN+U (U = 1 eV on V)", "before_relaxation": {"source": "a calculated one from the Materials Project", "space_group": "P2/c", "cell": {"a": 6.16, "b": 6.049, "c": 10.476, "beta": 124.61}, "sites": [["Li", "4g", 0.3925, 0.2492, 0.3809], ["V", "2a", 0, 0, 0], ["V", "2c", 0, 0.5, 0], ["V", "2e", 0, 0.7514, 0.25], ["Sb", "2f", 0.5, 0.7534, 0.25], ["O", "4g", 0.2012, 0.251, 0.9838], ["O", "4g", 0.2463, 0.4765, 0.7382], ["O", "4g", 0.2482, 0.2436, 0.5154], ["O", "4g", 0.2489, 0.0244, 0.7439]]}}, "notes_on_the_results": {"notes": ["The crystal's relaxation began in space group P2/c with 28 atoms in the primitive cell, and ended within 0.03 Å of the higher symmetry of space group R-3m.", "Through its 4 O, Li shares corners with 9 V and 3 Sb. Through its 6 O, V shares edges with 4 V and 2 Sb, and corners with 6 Li. Through its 6 O, Sb shares edges with 6 V, and corners with 6 Li.", "Another structure of this formula, one from the Materials Project in space group P31c, lies 10 meV per atom below the crystal. That structure has a formation energy of −2.330 eV per atom and 10.4 Å³ per atom, and is listed with 28 atoms in its primitive cell. On its own mesh of k-points, that structure's gap is 1.4 eV in r²SCAN+U (a full calculation may find another magnetic order, and a gap that differs by about 1 eV).", "Occupations of the d shells' natural orbitals, out of 1 for each spin, with U = 1 eV on V: V, majority 0.98, 0.94, 0.27, 0.24, 0.18 and minority 0.23, 0.20, 0.09 × 2, 0.05.", "The electrons with a U may settle in several states, and this is the lowest that a search found in this cell."]}, "run_times": {"relaxation_and_ground_state": ["The learned potential PET-OMat, first guess at the structure, which DFT may not use (28 atoms): 12 s on 4 vCPUs (AMD EPYC).", "r²SCAN+U single point, 25 runs (spin-polarised): from 8 s (28 atoms, 200 k-points) to 94 s (56 atoms, 16 k-points, light settings) on 16 vCPUs, summing to 12 min.", "r²SCAN+U single point (28 atoms, 36 k-points, light settings): 21 s on 4 vCPUs (Intel Xeon).", "r²SCAN+U search for the lowest filling of the orbitals (28 atoms, 8 k-points, spin-polarised, light settings): 2.2 min on 4 vCPUs (Intel Xeon).", "r²SCAN+U search for the lowest filling of the orbitals (56 atoms, 9 k-points, spin-polarised, light settings): 19 s on 16 vCPUs (Intel Xeon).", "r²SCAN+U relaxation, 3 runs (spin-polarised): from 23 s (28 atoms, 36 k-points, 8 steps) to 71 s (56 atoms, 60 k-points, 2 steps) on 16 vCPUs, summing to 2.2 min.", "r²SCAN+U single point with band energies, 3 runs (28 atoms, spin-polarised): from 10 s (25 k-points, bands at 11 k-points) to 40 s (200 k-points, bands at 32 k-points) on 16 vCPUs, summing to 65 s.", "r²SCAN+U+SOC single point with band energies (28 atoms, 25 k-points, bands at 11 k-points): 24 s on 16 vCPUs (Intel Xeon).", "Together these used 4.5 vCPU-hours."]}}